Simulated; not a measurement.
{"material": "amorphous Tm₀.₇La₀.₃O₁.₅ on GaN", "family": "amorphous insulators on GaN and silicon carbide", "design": {"channel": "GaN", "host": "Tm", "guest": "La", "share": 0.3, "nitrogen": 0}, "what": "one periodic stack of amorphous Tm₀.₇La₀.₃O₁.₅ and GaN(0001), with two interfaces", "formula": "Ga120La12Tm28H18N120O69", "method": "Quenched from the melt with the learned potential PET-MAD, and partly relaxed in r²SCAN (our DFT code) with the channel's inner planes held. The barriers use this stack's line-up, HSE06 edges for the channel, and dielectric-dependent PBE0 edges for the vibrating glass. The channel is two mirrored halves, whose backs are capped with hydrogen and face each other across a gap.", "check_against_measurements": {"summary": "Barriers for holes were compared with 18 photoemission values from three groups, mostly of simple oxides on GaN. A change of insulator within one group's values was 0.63 eV off, against 1.03 eV for predicting no change, but among the metal oxides alone it was hardly better than predicting no change. Barriers for electrons failed the same check (1.6 eV off, no better than no change), and oxynitrides, the interface's own dipole and the other properties are unchecked.", "properties": {"barrier for holes": {"bar": "missed, with an error in a change of 0.63 eV, where 0.5 was allowed and predicting no change gives 1.03", "least_change_taken_as_resolved": "0.65 eV"}}, "failed": {"barrier for electrons": "an error in a change of 1.63 eV, against a bar of 0.50 and 1.60 for predicting no change"}}, "known_limit": "Against 12 measured cases on GaN and SiC, ten of this method's conduction edges were within about 0.8 eV, as often high as low. MgO's was about 3 eV too low, and that of an oxide of Al and Ti 1.5 eV too high. So a change in the barrier for electrons between insulators was no better than predicting none. Where our DFT code holds a lanthanide's 4f shell in the core, it uses pslibrary's PAW files with an added f projector. That projector was set by agreement with VASP, so a repeat in VASP isn't wholly independent.", "caveats": ["The learned potential treated Tm as Lu. DFT has Tm with its 4f shell in the core, so the edges leave out any 4f levels.", "By our own rule, a cell is partly crystallised if its cations' strongest Bragg peak is over half a perfect crystal's. Glassy ones have 0.15 to 0.4 of it, and some lie between.", "The hybrid's gaps of these glasses can miss those of real films by about 2 eV either way. Silica's is 9.9 eV against a measured 8.9 (Afanas'ev and Stesmans, 2000), and MgO's barriers on GaN are 2.3 eV for holes and 0.1 for electrons, against a measured 1.2 and 2.8 (Supardan and colleagues, 2019)."], "quench_ps": 13.8, "partly_crystallised": false, "strongest_bragg_peak_of_the_cations": 0.327, "barriers_ev": {"electrons": 1.077, "holes": 1.219}, "r2scan_gap_at_one_k_point_ev": 2.382, "largest_force_left_ev_angstrom": 0.044, "structure_from_learned_potential": {"lattice_angstrom": [[9.567, 5.524, 0.0], [-9.567, 5.524, 0.0], [0.0, 0.0, 45.715]], "sites_fractional": [["Ga", 0.0049, 0.5054, 0.6138], ["Ga", 0.1797, 0.8373, 0.6142], ["Ga", 0.9968, 0.9973, 0.6154], ["Ga", 0.161, 0.3243, 0.6141], ["Ga", 0.3311, 0.6644, 0.6135], ["Ga", 0.3324, 0.1663, 0.6143], ["Ga", 0.4986, 0.5023, 0.6133], ["Ga", 0.6679, 0.8411, 0.6133], ["Ga", 0.501, 0.0029, 0.6039], ["Ga", 0.6692, 0.3366, 0.6147], ["Ga", 0.8356, 0.6682, 0.6148], ["Ga", 0.836, 0.1724, 0.6124], ["N", 0.1702, 0.6692, 0.5988], ["N", 0.3357, 0.0054, 0.598], ["N", 0.1649, 0.161, 0.5997], ["N", 0.3295, 0.4963, 0.6], ["N", 0.4975, 0.8331, 0.5988], ["N", 0.5006, 0.3347, 0.6006], ["N", 0.6672, 0.6709, 0.6005], ["N", 0.8355, 0.0041, 0.5992], ["N", 0.6677, 0.1709, 0.5986], ["N", 0.834, 0.5013, 0.5999], ["N", 0.0066, 0.8345, 0.6013], ["N", 0.0029, 0.3375, 0.5992], ["Ga", 0.1668, 0.6668, 0.5567], ["Ga", 0.3309, 0.0005, 0.5554], ["Ga", 0.1659, 0.1657, 0.5572], ["Ga", 0.3323, 0.4988, 0.5572], ["Ga", 0.4996, 0.8308, 0.5556], ["Ga", 0.5001, 0.3333, 0.5575], ["Ga", 0.6671, 0.6669, 0.5574], ["Ga", 0.8344, 0.0006, 0.5569], ["Ga", 0.6692, 0.1698, 0.5555], ["Ga", 0.8338, 0.5006, 0.5573], ["Ga", 0.0009, 0.8337, 0.5579], ["Ga", 0.0014, 0.3347, 0.5569], ["N", 0.0, 0.5, 0.5429], ["N", 0.1667, 0.8333, 0.5429], ["N", 0.0, 0.0, 0.5429], ["N", 0.1667, 0.3333, 0.5429], ["N", 0.3333, 0.6667, 0.5429], ["N", 0.3333, 0.1667, 0.5429], ["N", 0.5, 0.5, 0.5429], ["N", 0.6667, 0.8333, 0.5429], ["N", 0.5, 0.0, 0.5429], ["N", 0.6667, 0.3333, 0.5429], ["N", 0.8333, 0.6667, 0.5429], ["N", 0.8333, 0.1667, 0.5429], ["Ga", 0.0, 0.5, 0.5001], ["Ga", 0.1667, 0.8333, 0.5001], ["Ga", 0.0, 0.0, 0.5001], ["Ga", 0.1667, 0.3333, 0.5001], ["Ga", 0.3333, 0.6667, 0.5001], ["Ga", 0.3333, 0.1667, 0.5001], ["Ga", 0.5, 0.5, 0.5001], ["Ga", 0.6667, 0.8333, 0.5001], ["Ga", 0.5, 0.0, 0.5001], ["Ga", 0.6667, 0.3333, 0.5001], ["Ga", 0.8333, 0.6667, 0.5001], ["Ga", 0.8333, 0.1667, 0.5001], ["N", 0.1667, 0.6667, 0.4861], ["N", 0.3333, 1.0, 0.4861], ["N", 0.1667, 0.1667, 0.4861], ["N", 0.3333, 0.5, 0.4861], ["N", 0.5, 0.8333, 0.4861], ["N", 0.5, 0.3333, 0.4861], ["N", 0.6667, 0.6667, 0.4861], ["N", 0.8333, 1.0, 0.4861], ["N", 0.6667, 0.1667, 0.4861], ["N", 0.8333, 0.5, 0.4861], ["N", 0.0, 0.8333, 0.4861], ["N", 1.0, 0.3333, 0.4861], ["Ga", 0.1667, 0.6667, 0.4433], ["Ga", 0.3333, 1.0, 0.4433], ["Ga", 0.1667, 0.1667, 0.4433], ["Ga", 0.3333, 0.5, 0.4433], ["Ga", 0.5, 0.8333, 0.4433], ["Ga", 0.5, 0.3333, 0.4433], ["Ga", 0.6667, 0.6667, 0.4433], ["Ga", 0.8333, 1.0, 0.4433], ["Ga", 0.6667, 0.1667, 0.4433], ["Ga", 0.8333, 0.5, 0.4433], ["Ga", 0.0, 0.8333, 0.4433], ["Ga", 1.0, 0.3333, 0.4433], ["N", 0.0, 0.5, 0.4293], ["N", 0.1667, 0.8333, 0.4293], ["N", 0.0, 0.0, 0.4293], ["N", 0.1667, 0.3333, 0.4293], ["N", 0.3333, 0.6667, 0.4293], ["N", 0.3333, 0.1667, 0.4293], ["N", 0.5, 0.5, 0.4293], ["N", 0.6667, 0.8333, 0.4293], ["N", 0.5, 0.0, 0.4293], ["N", 0.6667, 0.3333, 0.4293], ["N", 0.8333, 0.6667, 0.4293], ["N", 0.8333, 0.1667, 0.4293], ["Ga", 0.0, 0.5, 0.3865], ["Ga", 0.1667, 0.8333, 0.3865], ["Ga", 0.0, 0.0, 0.3865], ["Ga", 0.1667, 0.3333, 0.3865], ["Ga", 0.3333, 0.6667, 0.3865], ["Ga", 0.3333, 0.1667, 0.3865], ["Ga", 0.5, 0.5, 0.3865], ["Ga", 0.6667, 0.8333, 0.3865], ["Ga", 0.5, 0.0, 0.3865], ["Ga", 0.6667, 0.3333, 0.3865], ["Ga", 0.8333, 0.6667, 0.3865], ["Ga", 0.8333, 0.1667, 0.3865], ["N", 0.1667, 0.6667, 0.3725], ["N", 0.3333, 1.0, 0.3725], ["N", 0.1667, 0.1667, 0.3725], ["N", 0.3333, 0.5, 0.3725], ["N", 0.5, 0.8333, 0.3725], ["N", 0.5, 0.3333, 0.3725], ["N", 0.6667, 0.6667, 0.3725], ["N", 0.8333, 1.0, 0.3725], ["N", 0.6667, 0.1667, 0.3725], ["N", 0.8333, 0.5, 0.3725], ["N", 0.0, 0.8333, 0.3725], ["N", 1.0, 0.3333, 0.3725], ["H", 0.3333, 1.0, 0.3502], ["H", 0.1667, 0.1667, 0.3502], ["H", 0.3333, 0.5, 0.3502], ["H", 0.5, 0.8333, 0.3502], ["H", 0.6667, 0.6667, 0.3502], ["H", 0.6667, 0.1667, 0.3502], ["H", 0.8333, 0.5, 0.3502], ["H", 0.0, 0.8333, 0.3502], ["H", 1.0, 0.3333, 0.3502], ["Ga", 0.9952, 0.5002, 0.0025], ["Ga", 0.1688, 0.8281, 0.998], ["Ga", 0.0038, 0.9962, 0.0014], ["Ga", 0.1639, 0.3455, 0.9999], ["Ga", 0.3477, 0.6744, 0.0017], ["Ga", 0.3283, 0.1622, 0.9998], ["Ga", 0.4918, 0.4908, 0.9989], ["Ga", 0.6687, 0.8368, 0.0019], ["Ga", 0.5007, 0.0045, 0.0009], ["Ga", 0.6628, 0.3326, 1.0], ["Ga", 0.8323, 0.6652, 0.9985], ["Ga", 0.835, 0.1639, 0.0018], ["N", 0.1709, 0.6637, 0.0137], ["N", 0.3293, 0.9967, 0.0139], ["N", 0.1662, 0.1737, 0.0129], ["N", 0.3353, 0.5023, 0.0148], ["N", 0.5066, 0.8422, 0.0156], ["N", 0.4961, 0.3286, 0.0139], ["N", 0.6622, 0.6634, 0.0126], ["N", 0.8371, 0.999, 0.015], ["N", 0.6693, 0.1693, 0.0143], ["N", 0.8275, 0.4992, 0.0144], ["N", 0.0019, 0.8271, 0.014], ["N", 0.9961, 0.3338, 0.0153], ["Ga", 0.1676, 0.667, 0.0566], ["Ga", 0.3322, 0.9991, 0.0566], ["Ga", 0.167, 0.1682, 0.0563], ["Ga", 0.3339, 0.5001, 0.0571], ["Ga", 0.5009, 0.8347, 0.0577], ["Ga", 0.4996, 0.3328, 0.0566], ["Ga", 0.6661, 0.6656, 0.0561], ["Ga", 0.834, 0.9999, 0.0574], ["Ga", 0.6671, 0.1673, 0.0569], ["Ga", 0.832, 0.5, 0.057], ["Ga", 0.0004, 0.8317, 0.0565], ["Ga", 1.0, 0.3334, 0.0575], ["N", 0.0, 0.5, 0.0708], ["N", 0.1667, 0.8333, 0.0708], ["N", 0.0, 0.0, 0.0708], ["N", 0.1667, 0.3333, 0.0708], ["N", 0.3333, 0.6667, 0.0708], ["N", 0.3333, 0.1667, 0.0708], ["N", 0.5, 0.5, 0.0708], ["N", 0.6667, 0.8333, 0.0708], ["N", 0.5, 0.0, 0.0708], ["N", 0.6667, 0.3333, 0.0708], ["N", 0.8333, 0.6667, 0.0708], ["N", 0.8333, 0.1667, 0.0708], ["Ga", 0.0, 0.5, 0.1136], ["Ga", 0.1667, 0.8333, 0.1136], ["Ga", 0.0, 0.0, 0.1136], ["Ga", 0.1667, 0.3333, 0.1136], ["Ga", 0.3333, 0.6667, 0.1136], ["Ga", 0.3333, 0.1667, 0.1136], ["Ga", 0.5, 0.5, 0.1136], ["Ga", 0.6667, 0.8333, 0.1136], ["Ga", 0.5, 0.0, 0.1136], ["Ga", 0.6667, 0.3333, 0.1136], ["Ga", 0.8333, 0.6667, 0.1136], ["Ga", 0.8333, 0.1667, 0.1136], ["N", 0.1667, 0.6667, 0.1276], ["N", 0.3333, 1.0, 0.1276], ["N", 0.1667, 0.1667, 0.1276], ["N", 0.3333, 0.5, 0.1276], ["N", 0.5, 0.8333, 0.1276], ["N", 0.5, 0.3333, 0.1276], ["N", 0.6667, 0.6667, 0.1276], ["N", 0.8333, 1.0, 0.1276], ["N", 0.6667, 0.1667, 0.1276], ["N", 0.8333, 0.5, 0.1276], ["N", 0.0, 0.8333, 0.1276], ["N", 1.0, 0.3333, 0.1276], ["Ga", 0.1667, 0.6667, 0.1704], ["Ga", 0.3333, 1.0, 0.1704], ["Ga", 0.1667, 0.1667, 0.1704], ["Ga", 0.3333, 0.5, 0.1704], ["Ga", 0.5, 0.8333, 0.1704], ["Ga", 0.5, 0.3333, 0.1704], ["Ga", 0.6667, 0.6667, 0.1704], ["Ga", 0.8333, 1.0, 0.1704], ["Ga", 0.6667, 0.1667, 0.1704], ["Ga", 0.8333, 0.5, 0.1704], ["Ga", 0.0, 0.8333, 0.1704], ["Ga", 1.0, 0.3333, 0.1704], ["N", 0.0, 0.5, 0.1844], ["N", 0.1667, 0.8333, 0.1844], ["N", 0.0, 0.0, 0.1844], ["N", 0.1667, 0.3333, 0.1844], ["N", 0.3333, 0.6667, 0.1844], ["N", 0.3333, 0.1667, 0.1844], ["N", 0.5, 0.5, 0.1844], ["N", 0.6667, 0.8333, 0.1844], ["N", 0.5, 0.0, 0.1844], ["N", 0.6667, 0.3333, 0.1844], ["N", 0.8333, 0.6667, 0.1844], ["N", 0.8333, 0.1667, 0.1844], ["Ga", 0.0, 0.5, 0.2272], ["Ga", 0.1667, 0.8333, 0.2272], ["Ga", 0.0, 0.0, 0.2272], ["Ga", 0.1667, 0.3333, 0.2272], ["Ga", 0.3333, 0.6667, 0.2272], ["Ga", 0.3333, 0.1667, 0.2272], ["Ga", 0.5, 0.5, 0.2272], ["Ga", 0.6667, 0.8333, 0.2272], ["Ga", 0.5, 0.0, 0.2272], ["Ga", 0.6667, 0.3333, 0.2272], ["Ga", 0.8333, 0.6667, 0.2272], ["Ga", 0.8333, 0.1667, 0.2272], ["N", 0.1667, 0.6667, 0.2412], ["N", 0.3333, 1.0, 0.2412], ["N", 0.1667, 0.1667, 0.2412], ["N", 0.3333, 0.5, 0.2412], ["N", 0.5, 0.8333, 0.2412], ["N", 0.5, 0.3333, 0.2412], ["N", 0.6667, 0.6667, 0.2412], ["N", 0.8333, 1.0, 0.2412], ["N", 0.6667, 0.1667, 0.2412], ["N", 0.8333, 0.5, 0.2412], ["N", 0.0, 0.8333, 0.2412], ["N", 1.0, 0.3333, 0.2412], ["H", 0.3333, 1.0, 0.2636], ["H", 0.1667, 0.1667, 0.2636], ["H", 0.3333, 0.5, 0.2636], ["H", 0.5, 0.8333, 0.2636], ["H", 0.6667, 0.6667, 0.2636], ["H", 0.6667, 0.1667, 0.2636], ["H", 0.8333, 0.5, 0.2636], ["H", 0.0, 0.8333, 0.2636], ["H", 1.0, 0.3333, 0.2636], ["O", 0.1734, 0.2901, 0.8283], ["Tm", 0.9366, 0.9443, 0.745], ["Tm", 0.4816, 0.1673, 0.9343], ["Tm", 0.0572, 0.1287, 0.8648], ["La", 0.0469, 0.735, 0.6822], ["La", 0.0493, 0.8283, 0.8343], ["O", 0.8502, 0.1636, 0.961], ["La", 0.6736, 0.6985, 0.6814], ["O", 0.8969, 0.1859, 0.8551], ["O", 0.4403, 0.3081, 0.8272], ["O", 0.234, 0.3092, 0.7668], ["Tm", 0.2836, 0.4738, 0.6773], ["Tm", 0.7011, 0.8157, 0.8756], ["O", 0.4783, 0.0277, 0.8982], ["O", 0.068, 0.9787, 0.7829], ["O", 0.7003, 0.8308, 0.7863], ["O", 0.5083, 0.0248, 0.9609], ["O", 0.8926, 0.9187, 0.8467], ["O", 0.6585, 0.8699, 0.6524], ["O", 0.4718, 0.4695, 0.9584], ["Tm", 0.0415, 0.2849, 0.7366], ["O", 0.6753, 0.8503, 0.9605], ["O", 0.6682, 0.9172, 0.7064], ["O", 0.0181, 0.5304, 0.6533], ["O", 0.664, 0.1307, 0.7974], ["O", 0.489, 0.4977, 0.6545], ["O", 0.3499, 0.6642, 0.6536], ["O", 0.719, 0.9967, 0.9056], ["O", 0.614, 0.5904, 0.8611], ["O", 0.3333, 0.154, 0.6547], ["La", 0.0426, 0.4238, 0.8699], ["O", 0.1448, 0.4627, 0.7097], ["O", 0.8248, 0.197, 0.6513], ["La", 0.0141, 0.8154, 0.9275], ["O", 0.0084, 0.9756, 0.9621], ["O", 0.8353, 0.6775, 0.6547], ["La", 0.442, 0.9217, 0.7989], ["O", 0.3557, 0.0635, 0.7821], ["O", 0.1851, 0.6194, 0.9003], ["O", 0.5755, 0.4572, 0.7737], ["O", 0.32, 0.1496, 0.9593], ["O", 0.197, 0.3477, 0.8859], ["O", 0.2495, 0.7876, 0.716], ["Tm", 0.4974, 0.335, 0.676], ["Tm", 0.6238, 0.3098, 0.803], ["Tm", 0.3982, 0.1168, 0.8621], ["O", 0.5092, 0.7177, 0.9035], ["O", 0.4222, 0.2723, 0.8952], ["Tm", 0.7133, 0.1516, 0.7503], ["O", 0.6137, 0.2335, 0.8494], ["O", 0.2461, 0.855, 0.6523], ["O", 0.8186, 0.3321, 0.8968], ["O", 0.8169, 0.6619, 0.9582], ["O", 0.9782, 0.5024, 0.9619], ["O", 0.7763, 0.3721, 0.7658], ["La", 0.5974, 0.6193, 0.8079], ["O", 0.0843, 0.4539, 0.7673], ["O", 0.2257, 0.7403, 0.7789], ["Tm", 0.185, 0.6044, 0.9454], ["O", 0.0959, 0.9334, 0.7175], ["Tm", 0.1567, 0.1161, 0.6825], ["Tm", 0.8704, 0.0092, 0.9364], ["O", 0.9609, 0.6996, 0.7679], ["Tm", 0.2464, 0.1708, 0.7994], ["La", 0.4324, 0.8553, 0.6814], ["Tm", 0.5922, 0.795, 0.7447], ["La", 0.2484, 0.2844, 0.9328], ["Tm", 0.422, 0.4415, 0.741], ["O", 0.9982, 0.1039, 0.7117], ["O", 0.8752, 0.1077, 0.7629], ["Tm", 0.2511, 0.6274, 0.7408], ["O", 0.8929, 0.5426, 0.7082], ["O", 0.6691, 0.3358, 0.6553], ["La", 0.7474, 0.4867, 0.8699], ["O", 0.3059, 0.8974, 0.8437], ["O", 0.6561, 0.3198, 0.9585], ["Tm", 0.2265, 0.4666, 0.8011], ["O", 0.0533, 0.073, 0.9085], ["O", 0.9603, 0.6903, 0.8745], ["O", 0.841, 0.2316, 0.712], ["O", 0.4356, 0.6369, 0.7134], ["Tm", 0.8323, 0.3248, 0.9423], ["O", 0.3871, 0.7076, 0.9618], ["O", 0.169, 0.7926, 0.9581], ["Tm", 0.7701, 0.5496, 0.742], ["Tm", 0.1763, 0.8806, 0.7559], ["Tm", 0.8351, 0.0569, 0.6795], ["Tm", 0.528, 0.8842, 0.9336], ["Tm", 0.8569, 0.3762, 0.6787], ["O", 0.7935, 0.5056, 0.8208], ["Tm", 0.6917, 0.1188, 0.8734], ["O", 0.595, 0.4683, 0.7121], ["O", 0.3854, 0.581, 0.8352], ["O", 0.1908, 0.0621, 0.8455], ["Tm", 0.3817, 0.4098, 0.8597], ["O", 0.7616, 0.7473, 0.7313], ["O", 0.0972, 0.5349, 0.8267], ["La", 0.3634, 0.7466, 0.8667], ["O", 0.1511, 0.2924, 0.6539], ["O", 0.1632, 0.3971, 0.9606], ["O", 0.6076, 0.9171, 0.847], ["O", 0.314, 0.3136, 0.7031], ["La", 0.8189, 0.0417, 0.8114], ["O", 0.9753, 0.9913, 0.6558], ["O", 0.5262, 0.9432, 0.7514], ["Tm", 0.9718, 0.5356, 0.7894], ["O", 0.413, 0.6065, 0.7709], ["O", 0.8021, 0.7971, 0.9123], ["Tm", 0.6338, 0.6583, 0.9409]]}, "structure_after_r2scan": {"lattice_angstrom": [[9.567, 5.524, 0.0], [-9.567, 5.524, 0.0], [0.0, 0.0, 45.715]], "sites_fractional": [["Ga", 0.0054, 0.5049, 0.6138], ["Ga", 0.1793, 0.8368, 0.6143], ["Ga", 0.9959, 0.9964, 0.6156], ["Ga", 0.1597, 0.3231, 0.6141], ["Ga", 0.3307, 0.6642, 0.6132], ["Ga", 0.3308, 0.165, 0.614], ["Ga", 0.4973, 0.5013, 0.6128], ["Ga", 0.6673, 0.8419, 0.6141], ["Ga", 0.5, 0.0023, 0.6046], ["Ga", 0.6681, 0.3351, 0.6144], ["Ga", 0.8358, 0.6674, 0.6143], ["Ga", 0.8358, 0.1722, 0.6123], ["N", 0.1699, 0.6691, 0.5987], ["N", 0.3351, 0.0046, 0.5979], ["N", 0.1635, 0.16, 0.5995], ["N", 0.3285, 0.4956, 0.5997], ["N", 0.4979, 0.833, 0.5988], ["N", 0.5, 0.3341, 0.6003], ["N", 0.6668, 0.6713, 0.6008], ["N", 0.8345, 0.0034, 0.5994], ["N", 0.6669, 0.1698, 0.5986], ["N", 0.8338, 0.5, 0.5999], ["N", 0.0063, 0.8343, 0.6011], ["N", 0.0024, 0.3371, 0.599], ["Ga", 0.1667, 0.6668, 0.5568], ["Ga", 0.331, 0.0005, 0.5556], ["Ga", 0.1656, 0.1655, 0.5573], ["Ga", 0.3319, 0.4986, 0.5572], ["Ga", 0.4997, 0.8311, 0.5559], ["Ga", 0.5, 0.3332, 0.5575], ["Ga", 0.6671, 0.6673, 0.5576], ["Ga", 0.8343, 0.0005, 0.5571], ["Ga", 0.6689, 0.1694, 0.5558], ["Ga", 0.8338, 0.5004, 0.5574], ["Ga", 0.0011, 0.8339, 0.558], ["Ga", 0.0014, 0.3348, 0.557], ["N", 0.0, 0.5, 0.5429], ["N", 0.1667, 0.8333, 0.5429], ["N", 0.0, 0.0, 0.5429], ["N", 0.1667, 0.3333, 0.5429], ["N", 0.3333, 0.6667, 0.5429], ["N", 0.3333, 0.1667, 0.5429], ["N", 0.5, 0.5, 0.5429], ["N", 0.6667, 0.8333, 0.5429], ["N", 0.5, 0.0, 0.5429], ["N", 0.6667, 0.3333, 0.5429], ["N", 0.8333, 0.6667, 0.5429], ["N", 0.8333, 0.1667, 0.5429], ["Ga", 0.0, 0.5, 0.5001], ["Ga", 0.1667, 0.8333, 0.5001], ["Ga", 0.0, 0.0, 0.5001], ["Ga", 0.1667, 0.3333, 0.5001], ["Ga", 0.3333, 0.6667, 0.5001], ["Ga", 0.3333, 0.1667, 0.5001], ["Ga", 0.5, 0.5, 0.5001], ["Ga", 0.6667, 0.8333, 0.5001], ["Ga", 0.5, 0.0, 0.5001], ["Ga", 0.6667, 0.3333, 0.5001], ["Ga", 0.8333, 0.6667, 0.5001], ["Ga", 0.8333, 0.1667, 0.5001], ["N", 0.1667, 0.6667, 0.4861], ["N", 0.3333, 1.0, 0.4861], ["N", 0.1667, 0.1667, 0.4861], ["N", 0.3333, 0.5, 0.4861], ["N", 0.5, 0.8333, 0.4861], ["N", 0.5, 0.3333, 0.4861], ["N", 0.6667, 0.6667, 0.4861], ["N", 0.8333, 1.0, 0.4861], ["N", 0.6667, 0.1667, 0.4861], ["N", 0.8333, 0.5, 0.4861], ["N", 0.0, 0.8333, 0.4861], ["N", 1.0, 0.3333, 0.4861], ["Ga", 0.1667, 0.6667, 0.4433], ["Ga", 0.3333, 1.0, 0.4433], ["Ga", 0.1667, 0.1667, 0.4433], ["Ga", 0.3333, 0.5, 0.4433], ["Ga", 0.5, 0.8333, 0.4433], ["Ga", 0.5, 0.3333, 0.4433], ["Ga", 0.6667, 0.6667, 0.4433], ["Ga", 0.8333, 1.0, 0.4433], ["Ga", 0.6667, 0.1667, 0.4433], ["Ga", 0.8333, 0.5, 0.4433], ["Ga", 0.0, 0.8333, 0.4433], ["Ga", 1.0, 0.3333, 0.4433], ["N", 0.0, 0.5, 0.4293], ["N", 0.1667, 0.8333, 0.4293], ["N", 0.0, 0.0, 0.4293], ["N", 0.1667, 0.3333, 0.4293], ["N", 0.3333, 0.6667, 0.4293], ["N", 0.3333, 0.1667, 0.4293], ["N", 0.5, 0.5, 0.4293], ["N", 0.6667, 0.8333, 0.4293], ["N", 0.5, 0.0, 0.4293], ["N", 0.6667, 0.3333, 0.4293], ["N", 0.8333, 0.6667, 0.4293], ["N", 0.8333, 0.1667, 0.4293], ["Ga", 0.0, 0.5, 0.3865], ["Ga", 0.1667, 0.8333, 0.3865], ["Ga", 0.0, 0.0, 0.3865], ["Ga", 0.1667, 0.3333, 0.3865], ["Ga", 0.3333, 0.6667, 0.3865], ["Ga", 0.3333, 0.1667, 0.3865], ["Ga", 0.5, 0.5, 0.3865], ["Ga", 0.6667, 0.8333, 0.3865], ["Ga", 0.5, 0.0, 0.3865], ["Ga", 0.6667, 0.3333, 0.3865], ["Ga", 0.8333, 0.6667, 0.3865], ["Ga", 0.8333, 0.1667, 0.3865], ["N", 0.1667, 0.6667, 0.3725], ["N", 0.3333, 1.0, 0.3725], ["N", 0.1667, 0.1667, 0.3725], ["N", 0.3333, 0.5, 0.3725], ["N", 0.5, 0.8333, 0.3725], ["N", 0.5, 0.3333, 0.3725], ["N", 0.6667, 0.6667, 0.3725], ["N", 0.8333, 1.0, 0.3725], ["N", 0.6667, 0.1667, 0.3725], ["N", 0.8333, 0.5, 0.3725], ["N", 0.0, 0.8333, 0.3725], ["N", 1.0, 0.3333, 0.3725], ["H", 0.3333, 1.0, 0.3502], ["H", 0.1667, 0.1667, 0.3502], ["H", 0.3333, 0.5, 0.3502], ["H", 0.5, 0.8333, 0.3502], ["H", 0.6667, 0.6667, 0.3502], ["H", 0.6667, 0.1667, 0.3502], ["H", 0.8333, 0.5, 0.3502], ["H", 0.0, 0.8333, 0.3502], ["H", 1.0, 0.3333, 0.3502], ["Ga", 0.9946, 0.4999, 0.0025], ["Ga", 0.1684, 0.8276, 0.9979], ["Ga", 0.0037, 0.9944, 0.0012], ["Ga", 0.1636, 0.3447, 0.0], ["Ga", 0.3485, 0.6745, 0.0019], ["Ga", 0.3284, 0.1618, 0.9999], ["Ga", 0.4909, 0.4891, 0.9989], ["Ga", 0.6687, 0.8367, 0.0018], ["Ga", 0.5009, 0.0051, 0.001], ["Ga", 0.6634, 0.3324, 0.0002], ["Ga", 0.8306, 0.6641, 0.9987], ["Ga", 0.8353, 0.1632, 0.0019], ["N", 0.171, 0.6631, 0.0136], ["N", 0.3291, 0.9962, 0.0139], ["N", 0.1659, 0.1728, 0.0129], ["N", 0.335, 0.5017, 0.0149], ["N", 0.5071, 0.8428, 0.0157], ["N", 0.4964, 0.3278, 0.0141], ["N", 0.661, 0.6628, 0.0128], ["N", 0.8376, 0.9984, 0.015], ["N", 0.67, 0.1692, 0.0145], ["N", 0.8277, 0.4991, 0.0146], ["N", 0.0015, 0.8256, 0.0141], ["N", 0.9961, 0.3338, 0.0153], ["Ga", 0.1676, 0.6669, 0.0565], ["Ga", 0.3321, 0.999, 0.0565], ["Ga", 0.1669, 0.1681, 0.0562], ["Ga", 0.3338, 0.5, 0.057], ["Ga", 0.5011, 0.835, 0.0576], ["Ga", 0.4996, 0.3327, 0.0566], ["Ga", 0.6658, 0.6655, 0.056], ["Ga", 0.8341, 0.9998, 0.0573], ["Ga", 0.6672, 0.1673, 0.0569], ["Ga", 0.832, 0.5001, 0.057], ["Ga", 0.0003, 0.8315, 0.0564], ["Ga", 0.9999, 0.3334, 0.0574], ["N", 0.0, 0.5, 0.0708], ["N", 0.1667, 0.8333, 0.0708], ["N", 0.0, 0.0, 0.0708], ["N", 0.1667, 0.3333, 0.0708], ["N", 0.3333, 0.6667, 0.0708], ["N", 0.3333, 0.1667, 0.0708], ["N", 0.5, 0.5, 0.0708], ["N", 0.6667, 0.8333, 0.0708], ["N", 0.5, 0.0, 0.0708], ["N", 0.6667, 0.3333, 0.0708], ["N", 0.8333, 0.6667, 0.0708], ["N", 0.8333, 0.1667, 0.0708], ["Ga", 0.0, 0.5, 0.1136], ["Ga", 0.1667, 0.8333, 0.1136], ["Ga", 0.0, 0.0, 0.1136], ["Ga", 0.1667, 0.3333, 0.1136], ["Ga", 0.3333, 0.6667, 0.1136], ["Ga", 0.3333, 0.1667, 0.1136], ["Ga", 0.5, 0.5, 0.1136], ["Ga", 0.6667, 0.8333, 0.1136], ["Ga", 0.5, 0.0, 0.1136], ["Ga", 0.6667, 0.3333, 0.1136], ["Ga", 0.8333, 0.6667, 0.1136], ["Ga", 0.8333, 0.1667, 0.1136], ["N", 0.1667, 0.6667, 0.1276], ["N", 0.3333, 1.0, 0.1276], ["N", 0.1667, 0.1667, 0.1276], ["N", 0.3333, 0.5, 0.1276], ["N", 0.5, 0.8333, 0.1276], ["N", 0.5, 0.3333, 0.1276], ["N", 0.6667, 0.6667, 0.1276], ["N", 0.8333, 1.0, 0.1276], ["N", 0.6667, 0.1667, 0.1276], ["N", 0.8333, 0.5, 0.1276], ["N", 0.0, 0.8333, 0.1276], ["N", 1.0, 0.3333, 0.1276], ["Ga", 0.1667, 0.6667, 0.1704], ["Ga", 0.3333, 1.0, 0.1704], ["Ga", 0.1667, 0.1667, 0.1704], ["Ga", 0.3333, 0.5, 0.1704], ["Ga", 0.5, 0.8333, 0.1704], ["Ga", 0.5, 0.3333, 0.1704], ["Ga", 0.6667, 0.6667, 0.1704], ["Ga", 0.8333, 1.0, 0.1704], ["Ga", 0.6667, 0.1667, 0.1704], ["Ga", 0.8333, 0.5, 0.1704], ["Ga", 0.0, 0.8333, 0.1704], ["Ga", 1.0, 0.3333, 0.1704], ["N", 0.0, 0.5, 0.1844], ["N", 0.1667, 0.8333, 0.1844], ["N", 0.0, 0.0, 0.1844], ["N", 0.1667, 0.3333, 0.1844], ["N", 0.3333, 0.6667, 0.1844], ["N", 0.3333, 0.1667, 0.1844], ["N", 0.5, 0.5, 0.1844], ["N", 0.6667, 0.8333, 0.1844], ["N", 0.5, 0.0, 0.1844], ["N", 0.6667, 0.3333, 0.1844], ["N", 0.8333, 0.6667, 0.1844], ["N", 0.8333, 0.1667, 0.1844], ["Ga", 0.0, 0.5, 0.2272], ["Ga", 0.1667, 0.8333, 0.2272], ["Ga", 0.0, 0.0, 0.2272], ["Ga", 0.1667, 0.3333, 0.2272], ["Ga", 0.3333, 0.6667, 0.2272], ["Ga", 0.3333, 0.1667, 0.2272], ["Ga", 0.5, 0.5, 0.2272], ["Ga", 0.6667, 0.8333, 0.2272], ["Ga", 0.5, 0.0, 0.2272], ["Ga", 0.6667, 0.3333, 0.2272], ["Ga", 0.8333, 0.6667, 0.2272], ["Ga", 0.8333, 0.1667, 0.2272], ["N", 0.1667, 0.6667, 0.2412], ["N", 0.3333, 1.0, 0.2412], ["N", 0.1667, 0.1667, 0.2412], ["N", 0.3333, 0.5, 0.2412], ["N", 0.5, 0.8333, 0.2412], ["N", 0.5, 0.3333, 0.2412], ["N", 0.6667, 0.6667, 0.2412], ["N", 0.8333, 1.0, 0.2412], ["N", 0.6667, 0.1667, 0.2412], ["N", 0.8333, 0.5, 0.2412], ["N", 0.0, 0.8333, 0.2412], ["N", 1.0, 0.3333, 0.2412], ["H", 0.3333, 1.0, 0.2636], ["H", 0.1667, 0.1667, 0.2636], ["H", 0.3333, 0.5, 0.2636], ["H", 0.5, 0.8333, 0.2636], ["H", 0.6667, 0.6667, 0.2636], ["H", 0.6667, 0.1667, 0.2636], ["H", 0.8333, 0.5, 0.2636], ["H", 0.0, 0.8333, 0.2636], ["H", 1.0, 0.3333, 0.2636], ["O", 0.1736, 0.2934, 0.8291], ["Tm", 0.9367, 0.9407, 0.7457], ["Tm", 0.4834, 0.1717, 0.9343], ["Tm", 0.054, 0.1285, 0.8649], ["La", 0.0463, 0.7348, 0.6826], ["La", 0.0464, 0.8237, 0.8352], ["O", 0.8502, 0.1611, 0.9614], ["La", 0.6721, 0.6918, 0.68], ["O", 0.8932, 0.1847, 0.8548], ["O", 0.4447, 0.3269, 0.8274], ["O", 0.2274, 0.3095, 0.7672], ["Tm", 0.2802, 0.4724, 0.6769], ["Tm", 0.6999, 0.813, 0.8754], ["O", 0.4752, 0.0254, 0.8986], ["O", 0.0818, 0.9803, 0.7822], ["O", 0.7102, 0.8217, 0.7853], ["O", 0.5096, 0.0279, 0.9612], ["O", 0.8911, 0.9164, 0.847], ["O", 0.6573, 0.8706, 0.6535], ["O", 0.4681, 0.4649, 0.9588], ["Tm", 0.0395, 0.284, 0.7371], ["O", 0.6743, 0.8501, 0.9607], ["O", 0.6594, 0.9438, 0.7095], ["O", 0.022, 0.5285, 0.6533], ["O", 0.6673, 0.1224, 0.7954], ["O", 0.4853, 0.4939, 0.6537], ["O", 0.3509, 0.663, 0.6529], ["O", 0.7166, 0.9945, 0.9056], ["O", 0.6082, 0.5907, 0.8617], ["O", 0.3294, 0.1516, 0.6541], ["La", 0.034, 0.4257, 0.8702], ["O", 0.1516, 0.4643, 0.7111], ["O", 0.8264, 0.197, 0.651], ["La", 0.0031, 0.7975, 0.9277], ["O", 0.0067, 0.9693, 0.9622], ["O", 0.835, 0.6725, 0.6541], ["La", 0.4423, 0.9216, 0.8014], ["O", 0.391, 0.0986, 0.7876], ["O", 0.1783, 0.6216, 0.9007], ["O", 0.5666, 0.4511, 0.7715], ["O", 0.321, 0.1497, 0.9595], ["O", 0.1892, 0.3486, 0.8872], ["O", 0.2441, 0.7857, 0.7164], ["Tm", 0.4924, 0.3314, 0.6756], ["Tm", 0.6037, 0.2908, 0.7997], ["Tm", 0.3926, 0.1124, 0.8625], ["O", 0.5064, 0.7159, 0.9041], ["O", 0.4215, 0.2729, 0.8954], ["Tm", 0.7035, 0.131, 0.7479], ["O", 0.602, 0.2196, 0.8468], ["O", 0.2443, 0.854, 0.6523], ["O", 0.8062, 0.3268, 0.8961], ["O", 0.8095, 0.6569, 0.9586], ["O", 0.9766, 0.5019, 0.9619], ["O", 0.7661, 0.3649, 0.7641], ["La", 0.5956, 0.6075, 0.8079], ["O", 0.0789, 0.4543, 0.7673], ["O", 0.2203, 0.7399, 0.7808], ["Tm", 0.1852, 0.6013, 0.9457], ["O", 0.098, 0.9337, 0.7169], ["Tm", 0.1525, 0.1097, 0.6829], ["Tm", 0.8697, 0.005, 0.9363], ["O", 0.9591, 0.6993, 0.7646], ["Tm", 0.2489, 0.1771, 0.8005], ["La", 0.4304, 0.8504, 0.6823], ["Tm", 0.5913, 0.7913, 0.7449], ["La", 0.242, 0.2775, 0.9328], ["Tm", 0.4133, 0.4402, 0.7406], ["O", 0.9958, 0.1008, 0.7118], ["O", 0.8712, 0.0984, 0.7619], ["Tm", 0.2519, 0.6305, 0.7422], ["O", 0.8844, 0.5405, 0.7066], ["O", 0.6643, 0.3299, 0.6549], ["La", 0.7315, 0.4737, 0.8669], ["O", 0.2951, 0.8915, 0.8456], ["O", 0.6586, 0.3205, 0.9591], ["Tm", 0.22, 0.4683, 0.8018], ["O", 0.0532, 0.0711, 0.9085], ["O", 0.9485, 0.676, 0.8742], ["O", 0.8445, 0.2346, 0.7118], ["O", 0.4378, 0.6418, 0.7124], ["Tm", 0.8322, 0.322, 0.942], ["O", 0.3885, 0.7073, 0.9621], ["O", 0.168, 0.7904, 0.9582], ["Tm", 0.7619, 0.5444, 0.7408], ["Tm", 0.1719, 0.8729, 0.7554], ["Tm", 0.8312, 0.0569, 0.6804], ["Tm", 0.5274, 0.8868, 0.9337], ["Tm", 0.8555, 0.375, 0.6781], ["O", 0.7773, 0.5087, 0.8181], ["Tm", 0.6881, 0.1153, 0.8729], ["O", 0.5885, 0.4722, 0.7109], ["O", 0.3778, 0.5845, 0.8358], ["O", 0.1897, 0.0643, 0.8451], ["Tm", 0.3766, 0.4141, 0.8607], ["O", 0.7622, 0.7523, 0.7282], ["O", 0.0768, 0.5236, 0.8263], ["La", 0.3598, 0.7449, 0.8682], ["O", 0.1484, 0.2905, 0.6535], ["O", 0.1613, 0.3944, 0.9608], ["O", 0.6048, 0.9144, 0.8464], ["O", 0.31, 0.3089, 0.7026], ["La", 0.8164, 0.0365, 0.8109], ["O", 0.9715, 0.9876, 0.6557], ["O", 0.5052, 0.9229, 0.7536], ["Tm", 0.9579, 0.5292, 0.7883], ["O", 0.4106, 0.6054, 0.7709], ["O", 0.7994, 0.7962, 0.9127], ["Tm", 0.6253, 0.6556, 0.9406]]}, "definitions": "The barrier for holes is the channel's valence edge less the insulator's, and that for electrons is the insulator's conduction edge less the channel's. By our own rule, the glass's valence edge passes over one filled level for every 20 anions, which in oxides usually puts it 0.2 to 0.7 eV under the highest, and with nitrogen can put it further. Its conduction edge passes over up to as many empty levels that are spread over fewer than ten atoms.", "run_times": ["r²SCAN and HSE06 on the channel's crystal in our DFT code (4 atoms): 11 s on 16 vCPUs (Intel Xeon).", "melt, quench and vibrations of the glass with PET-MAD, 6 runs (100 atoms): 1,461 to 2,116 s each on 4 vCPUs (AMD EPYC).", "r²SCAN relaxation of the glass in our DFT code, 6 runs (100 atoms): 151 to 669 s each on 16 vCPUs (AMD EPYC, Intel Xeon).", "levels of the glass in our DFT code, once with HSE06 and twice with dielectric-dependent PBE0, 6 runs (100 atoms): 406 to 1,435 s each on 16 vCPUs (Intel Xeon).", "melt and quench of the insulator on the channel with PET-MAD, 10 runs (277 atoms): 900 to 4,886 s each on 16 vCPUs (AMD EPYC).", "r²SCAN relaxation of the stack in our DFT code, 10 runs (367 atoms): 491 to 1,973 s each on 16 vCPUs (AMD EPYC, Intel Xeon)."]}